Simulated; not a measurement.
{"series": "CF3C(O)CHC(CF)O* → CF2C(O)CHC(CF)O* + F*, on the clean faces of conductors", "what_changes": "the face", "about": "These values are gathered from the members' own records, and the series may have further members that aren't given here. A pair of members is compared in the methods that have both. The methods disagree on it if two put it in opposite orders, each by more than any stated margin, and it's otherwise too close to tell if one is within that margin. Signs are counted likewise. A percentage is null where the mean size is within the margin. Agreement between methods doesn't show that they're right.", "quantities": [{"quantity": "the reaction's energy, in eV", "methods_and_checks": ["Plane-wave PAW DFT. rev-vdW-DF2 made the structures and vibrations, from starts that learned potentials proposed, and r²SCAN+rVV10, optB88-vdW and RPBE are single points on those structures. optB88-vdW is close kin to rev-vdW-DF2, so their agreement shows little, and RPBE has no dispersion, so it binds large fragments too weakly. A star marks what is adsorbed. Each fragment is alone in its cell on a clean face, where a film that grows is crowded and rough. Energies are electronic, with no zero-point energy unless they say so. Against 9 binding energies of H, O and small molecules on Ru, Rh and Ir, derived from measurements, the mean absolute error was 0.33 eV (29% of the mean size) in rev-vdW-DF2, 0.49 (43%) in r²SCAN+rVV10, 0.33 (29%) in optB88-vdW and 0.29 (25%) in RPBE. In rev-vdW-DF2, all of them were too strong. RPBE's error is mostly that of NH₃ and two alkanes, which it binds too weakly or not at all. In rev-vdW-DF2, 7 differences between them of over 0.2 eV (0.61 on average) were 25% off, and 100% had the right sign. So rev-vdW-DF2 missed our pass mark (0.2 eV and 25%, with differences under 50% off and 85% right in sign). Trends between faces are barely tested. No measured case had a halogen, a precursor or a large ligand, or was on Mo or a compound."], "members": [{"member": "η₂-CuAl(001)", "rev-vdW-DF2": -1.53, "r²SCAN+rVV10": -1.55, "optB88-vdW": -1.69, "RPBE": -1.03}, {"member": "θ-CuAl₂(101)", "rev-vdW-DF2": -0.65, "r²SCAN+rVV10": -0.86, "optB88-vdW": -0.73, "RPBE": -0.32}], "agreement": {"margin": 0.05, "all methods but RPBE": {"on_each_member's_sign": {"agree": 2, "disagree": 0}, "on_each_pair's_order": {"agree": 1, "disagree": 0}}, "all methods": {"on_each_member's_sign": {"agree": 2, "disagree": 0}, "on_each_pair's_order": {"agree": 1, "disagree": 0}}, "r²SCAN+rVV10 against rev-vdW-DF2": {"on_each_member's_sign": {"agree": 2, "disagree": 0}, "on_each_pair's_order": {"agree": 1, "disagree": 0}, "mean_difference": -0.115, "mean_absolute_difference_as_percent_of_the_mean_size": 10.6, "mean_absolute_difference_in_changes_between_members_as_percent_of_their_mean_size": 21.6}, "optB88-vdW against rev-vdW-DF2": {"on_each_member's_sign": {"agree": 2, "disagree": 0}, "on_each_pair's_order": {"agree": 1, "disagree": 0}, "mean_difference": -0.12, "mean_absolute_difference_as_percent_of_the_mean_size": 11.0, "mean_absolute_difference_in_changes_between_members_as_percent_of_their_mean_size": 9.1}, "RPBE against rev-vdW-DF2": {"on_each_member's_sign": {"agree": 2, "disagree": 0}, "on_each_pair's_order": {"agree": 1, "disagree": 0}, "mean_difference": 0.415, "mean_absolute_difference_as_percent_of_the_mean_size": 38.1, "mean_absolute_difference_in_changes_between_members_as_percent_of_their_mean_size": 19.3}}}, {"quantity": "the barrier, as the rise from the reactants to the highest of them, the top and the products, in eV", "methods_and_checks": ["Plane-wave PAW DFT. rev-vdW-DF2 made the structures and vibrations, from starts that learned potentials proposed, and r²SCAN+rVV10, optB88-vdW and RPBE are single points on those structures. optB88-vdW is close kin to rev-vdW-DF2, so their agreement shows little, and RPBE has no dispersion, so it binds large fragments too weakly. A star marks what is adsorbed. Each fragment is alone in its cell on a clean face, where a film that grows is crowded and rough. Energies are electronic, with no zero-point energy unless they say so. Against 15 barriers of small molecules on Ru, Rh, Ir and NiAl, derived from measurements (three are those of functionals that match molecular beams, one of them RPBE), the mean absolute error was 0.41 eV (46% of the mean size) in rev-vdW-DF2, 0.50 (55%) in r²SCAN+rVV10, 0.35 (39%) in optB88-vdW and 0.16 (18%) in RPBE. On average rev-vdW-DF2 put the 7 from the gas 0.56 eV (77%) too low, the 5 splittings on the surface 0.29 eV (31%) too low and the 3 recombinations 0.28 eV (22%) too high. In rev-vdW-DF2, 29 differences between them of over 0.2 eV (0.87 on average) were 58% off, and 86% had the right sign. So rev-vdW-DF2 missed our pass mark (0.2 eV and 25%, with differences under 50% off and 85% right in sign). RPBE met it. Trends between faces are barely tested. No measured case had a halogen, a precursor or a large ligand, or was on Mo or a silicide."], "members": [{"member": "η₂-CuAl(001)", "rev-vdW-DF2": 0.24, "r²SCAN+rVV10": 0.23, "optB88-vdW": 0.21, "RPBE": 0.4}, {"member": "θ-CuAl₂(101)", "rev-vdW-DF2": 0.61, "r²SCAN+rVV10": 0.71, "optB88-vdW": 0.58, "RPBE": 0.84}], "agreement": {"margin": 0.05, "all methods but RPBE": {"on_each_member's_sign": {"agree": 2, "disagree": 0}, "on_each_pair's_order": {"agree": 1, "disagree": 0}}, "all methods": {"on_each_member's_sign": {"agree": 2, "disagree": 0}, "on_each_pair's_order": {"agree": 1, "disagree": 0}}, "r²SCAN+rVV10 against rev-vdW-DF2": {"on_each_member's_sign": {"agree": 2, "disagree": 0}, "on_each_pair's_order": {"agree": 1, "disagree": 0}, "mean_difference": 0.045, "mean_absolute_difference_as_percent_of_the_mean_size": 12.9, "mean_absolute_difference_in_changes_between_members_as_percent_of_their_mean_size": 29.7}, "optB88-vdW against rev-vdW-DF2": {"on_each_member's_sign": {"agree": 2, "disagree": 0}, "on_each_pair's_order": {"agree": 1, "disagree": 0}, "mean_difference": -0.03, "mean_absolute_difference_as_percent_of_the_mean_size": 7.1, "mean_absolute_difference_in_changes_between_members_as_percent_of_their_mean_size": 0.0}, "RPBE against rev-vdW-DF2": {"on_each_member's_sign": {"agree": 2, "disagree": 0}, "on_each_pair's_order": {"agree": 1, "disagree": 0}, "mean_difference": 0.195, "mean_absolute_difference_as_percent_of_the_mean_size": 45.9, "mean_absolute_difference_in_changes_between_members_as_percent_of_their_mean_size": 18.9}}}]}